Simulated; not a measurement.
{"material": "amorphous Ge₃₅Sb₂₀Te₄₅", "family": "chalcogenide glasses", "design": {"Ge": 35, "As": 0, "Sb": 20, "Si": 0, "Ga": 0, "chalcogens": {"Te": 100}}, "nominal_atomic_percent": {"Ge": 35, "Sb": 20, "Te": 45.0}, "method": "A learned potential (a NEP fitted to r²SCAN-D3) cooled 16 melts of about 400 atoms from 1400 K at 0.5 K/ps in LAMMPS. The melts were cooled under 0.1 GPa, which was then released. The densities and neighbours are the potential's, at 300 K, over the 16 that stayed amorphous. The mean coordination counts an atom's neighbours, which lie within 1.18 times the sum of the covalent radii. The neighbours are counted in the same way. The rest are means over small cells, which the potential quenched faster. r²SCAN-D3 in the DFT code relaxed the atoms without spin, in a cell whose volume the potential had set, and HSE06 was run on the result. A gap lies between a cell's highest filled and lowest empty levels at Γ. The gap without tail states leaves about four orbitals per hundred atoms out of each band. The formation energy is from the elements' crystals, with no correction. The quench is many orders of magnitude faster than any real melt's, and the glass has no hydrogen or pores, so a deposited film may be denser or lighter. This composition may crystallise or unmix when it is really melted. In tests r²SCAN-D3 lowered the potential's resting cells by 20 to 75 meV/atom, so the potential's structures are approximate.", "check_against_measurements": {"summary": "This method's density was compared with 44 bulk chalcogenide glasses. It was 5% low on average and 12% low at worst, and a change between any two was off by 4.4% (root mean square). Between like glasses of one series it did no better than keeping the volume of an atom constant. The error follows the composition, for a reason that is unchecked. Ge–As–Se glasses with at most 25% Ge and at least 60% Se were 6 to 10% too light and GeS₂ 12%, while selenides with 33 to 40% Ge were within 2%, glasses with Ga within about 3%, and tellurides 0 to 5% too light. The number density is the same quantity over the known mean mass, so it has the same errors. No deposited film was compared, and nor was any gap, formation energy or coordination number.", "properties": {"density": {"bar": "met", "least_change_taken_as_resolved": "13%"}, "number density": {"bar": "met", "least_change_taken_as_resolved": "13%"}}}, "density_g_per_cm3": {"mean": 5.636, "standard_error": 0.011}, "atoms_per_nm3": {"mean": 31.663, "standard_error": 0.06}, "mean_coordination": {"mean": 3.178, "standard_error": 0.012}, "formation_energy_ev_per_atom": {"mean": 0.056, "standard_error": 0.004}, "r2scan_gap_ev": {"mean": 0.405, "standard_error": 0.036}, "r2scan_gap_without_tail_states_ev": {"mean": 0.924, "standard_error": 0.033}, "hse06_gap_ev": {"mean": 0.569, "standard_error": 0.042}, "hse06_gap_without_tail_states_ev": {"mean": 1.177, "standard_error": 0.034}, "each_glass_density_g_per_cm3": [5.557, 5.598, 5.692, 5.606, 5.563, 5.639, 5.711, 5.698, 5.639, 5.621, 5.647, 5.651, 5.622, 5.637, 5.635, 5.658], "neighbours": {"Ge": {"Ge": {"number": 1.04, "distance_angstrom": 2.53}, "Sb": {"number": 0.467, "distance_angstrom": 2.752}, "Te": {"number": 2.228, "distance_angstrom": 2.749}}, "Sb": {"Ge": {"number": 0.817, "distance_angstrom": 2.752}, "Sb": {"number": 0.875, "distance_angstrom": 2.97}, "Te": {"number": 1.866, "distance_angstrom": 2.98}}, "Te": {"Ge": {"number": 1.733, "distance_angstrom": 2.749}, "Sb": {"number": 0.829, "distance_angstrom": 2.98}, "Te": {"number": 0.013, "distance_angstrom": 3.108}}}, "small_cells": {"asked": 6, "relaxed": 6, "with_hse06": 6, "whose_relaxation_ended_early": 0, "with_crystalline_order": 0}, "run_times": ["a learned potential's quench at 0.5 K/ps in LAMMPS, 4 melts to a run, 4 runs (400 atoms): 4,884 to 4,921 s each on 4 vCPUs (AMD EPYC).", "a learned potential's quench of 6 small cells in LAMMPS (80 atoms): 160 s on 4 vCPUs (Intel Xeon).", "r²SCAN-D3 relaxation, 6 runs (80 atoms): 143 to 391 s each on 16 vCPUs (AMD EPYC, Intel Xeon).", "r²SCAN-D3 single point, 6 runs (80 atoms): 10 to 21 s each on 16 vCPUs (AMD EPYC, Intel Xeon).", "HSE06 single point, 6 runs (80 atoms): 31 to 45 s each on 16 vCPUs (AMD EPYC, Intel Xeon)."]}